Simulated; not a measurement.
{"formula": "AuP", "space_group": "Imma", "property": "Seebeck coefficient against doping and temperature", "of": {"carriers": "electrons"}, "method": {"name": "Boltzmann equation at a constant relaxation time, on HSE06's bands with spin–orbit coupling, as our own script fitted them to its levels and r²SCAN's", "program": "The DFT code and BoltzTraP2 26.3.1", "known_error": "In our tests on 16 doped crystals with gaps under 1 eV in r²SCAN, it missed 66 measured coefficients by 20 μV/K in the median, and nine in ten by under 70."}, "notes": ["BoltzTraP2 interpolated the bands from 586 k-points that symmetry leaves distinct, and misses further points near the edges by about 1 meV.", "Each mass is that of one parabolic band with as many electrons and the same conductivity or Seebeck coefficient.", "The values without an axis are for grains of all orientations side by side.", "While one sign of carrier conducts, the coefficient depends on how the relaxation time changes with energy, and not on its length. The second set of values has scattering in proportion to the density of states, which in doped crystals missed measurements by more, nearly always falling short, and sometimes had the wrong sign.", "Doping only moves the Fermi level in the static crystal's bands, which is crude at 10²¹ per cm³. Phonon drag and polarons are left out, and whether the crystal can be so doped or so heated isn't calculated."], "caution": "Some of these results are doubtful; see the notes after them.", "values": {"net_doping_per_cm3": [1e+18, 1e+19, 1e+20, 1e+21], "seebeck_coefficient_microvolt_per_K": {"300 K": [-367, -182, -57, null], "600 K": [-464, -271, -115, null], "900 K": [-527, -336, -167, null]}, "seebeck_coefficient_with_scattering_by_density_of_states_microvolt_per_K": {"300 K": [-313, -136, -28, null], "600 K": [-405, -214, -59, null], "900 K": [-458, -264, -92, null]}, "seebeck_coefficient_by_axis_microvolt_per_K": {"a": {"300 K": [-369, -183, -58, null], "600 K": [-465, -272, -112, null], "900 K": [-522, -333, -162, null]}, "b": {"300 K": [-366, -180, -55, null], "600 K": [-462, -268, -111, null], "900 K": [-525, -331, -162, null]}, "c": {"300 K": [-367, -182, -59, null], "600 K": [-470, -277, -130, null], "900 K": [-545, -354, -191, null]}}, "conductivity_over_relaxation_time_1e18_per_ohm_m_s": {"300 K": [0.13, 1.2, 11, null], "600 K": [0.12, 1.2, 11, null], "900 K": [0.11, 1.1, 11, null]}, "conductivity_over_relaxation_time_by_axis_1e18_per_ohm_m_s": {"a": {"300 K": [0.16, 1.6, 15, null], "600 K": [0.16, 1.6, 15, null], "900 K": [0.15, 1.5, 14, null]}, "b": {"300 K": [0.16, 1.5, 13, null], "600 K": [0.14, 1.4, 13, null], "900 K": [0.14, 1.3, 12, null]}, "c": {"300 K": [0.058, 0.57, 5.2, null], "600 K": [0.056, 0.55, 5.4, null], "900 K": [0.056, 0.56, 5.6, null]}}, "undoped_seebeck_coefficient_microvolt_per_K": {"900 K": -283}, "undoped_seebeck_coefficient_with_scattering_by_density_of_states_microvolt_per_K": {"900 K": -648}, "undoped_seebeck_coefficient_by_axis_microvolt_per_K": {"a": {"900 K": -110}, "b": {"900 K": -536}, "c": {"900 K": -308}}, "undoped_conductivity_over_relaxation_time_1e18_per_ohm_m_s": {"900 K": 0.012}, "undoped_conductivity_over_relaxation_time_by_axis_1e18_per_ohm_m_s": {"a": {"900 K": 0.018}, "b": {"900 K": 0.012}, "c": {"900 K": 0.0057}}, "undoped_carriers_of_each_sign_per_cm3": {"900 K": 7.6e+16}, "fermi_level_above_the_conduction_band_bottom_eV": {"300 K": [-0.04, 0.03, 0.19, null], "600 K": [-0.15, -0.02, 0.17, null], "900 K": [-0.27, -0.09, 0.14, null]}, "conductivity_mass_in_electron_masses": {"300 K": [0.22, 0.23, 0.25, null], "600 K": [0.24, 0.24, 0.26, null], "900 K": [0.25, 0.25, 0.26, null]}, "seebeck_mass_in_electron_masses": {"300 K": [0.37, 0.38, 0.41, null], "600 K": [0.4, 0.4, 0.46, null], "900 K": [0.45, 0.45, 0.51, null]}, "highest_power_factor_over_relaxation_time_1e10_W_per_m_K2_s": {"300 K": 5.5, "600 K": 24, "900 K": 54}, "doping_at_that_power_factor_per_cm3": {"300 K": 6e+20, "600 K": 7e+20, "900 K": 7e+20}, "seebeck_coefficient_at_that_power_factor_microvolt_per_K": {"300 K": -30, "600 K": -61, "900 K": -89}, "with_a_coefficient_of_at_least_100_microvolt_per_K": {"highest_power_factor_over_relaxation_time_1e10_W_per_m_K2_s": {"300 K": 4.4, "600 K": 15, "900 K": 47}, "doping_at_that_power_factor_per_cm3": {"300 K": 2e+19, "600 K": 1e+20, "900 K": 5e+20}, "seebeck_coefficient_at_that_power_factor_microvolt_per_K": {"300 K": -127, "600 K": -100, "900 K": -101}}, "gap_of_these_bands_eV": 1.19}, "structure": {"cell": {"a": 3.28, "b": 8.631, "c": 6.446}, "sites": [["Au", "4a", 0, 0, 0], ["P", "4e", 0, 0.25, 0.136]], "relaxed_in": "r²SCAN", "starting_structure": "a calculated one from the Alexandria database"}, "ground_state": {"method": "r²SCAN", "program": "dft", "energy_above_hull_meV_per_atom": 0, "magnetic_order": "none"}, "notes_on_the_results": {"notes": ["The bands are r²SCAN's, corrected by a fit to HSE06's own levels at 62 k-points. Near the edges the fit misses a point that is left out of it by about 3 meV, on average.", "The bands have a gap of 1.19 eV, against a gap of 0.79 eV in r²SCAN with spin–orbit coupling.", "Within 0.3 eV of their bottom, the conduction bands have minima at a point near k = (0.42, 0, 0.01) (2 valleys) and at a point near k = (0, 0.5, 0) (2 valleys, 0.27 eV higher). Here k is in the reciprocal axes of the conventional cell. Valleys with a barrier of under 15 meV between them count as one.", "The undoped values hang on the gap, and the coefficient above all on the assumption that electrons and holes have the same relaxation time. At 900 K they hold only for a perfect crystal, since a real one's defects can outnumber so few carriers. At 300 and 600 K the gap is too wide for the sums to give them.", "A null Seebeck coefficient at one doping is where the Fermi level would lie over 0.5 eV beyond the gap, which wasn't calculated.", "The highest power factor is sought among the dopings of 10¹⁷ to 10²¹ per cm³ that give the coefficient the carriers' own sign, and leave the Fermi level within 0.5 eV of the gap. At 300, 600 and 900 K it is still rising at one of those limits. At 300, 600 and 900 K its coefficient is under 100 μV/K in size, so the carriers' own conduction of heat would leave a poor thermoelectric.", "The remaining notes are on the crystal's structure and ground state.", "At its size, the gap in r²SCAN is typically 20 to 40% too narrow, by our tests, and can be under half the real one."]}, "run_times": {"this_property": ["r²SCAN+SOC single point with band energies, 3 runs (4 atoms, 288 k-points): from 8 s (bands at 78 k-points) to 17 s (bands at 257 k-points) on 16 vCPUs (AMD EPYC), summing to 38 s.", "r²SCAN+SOC single point with band energies, 4 runs (4 atoms, 288 k-points): from 14 s (bands at 30 k-points) to 21 s (bands at 24 k-points) on 4 vCPUs, summing to 69 s.", "Gaussian-process model of a hybrid's correction to the bands, 3 runs: 1 to 2 s each on 4 vCPUs (Intel Xeon), summing to 4 s.", "HSE06+SOC single point with band energies, 2 runs (4 atoms, 135 k-points, light settings): 42 s (bands at 14 k-points) and 45 s (bands at 18 k-points) on 16 vCPUs (AMD EPYC).", "BoltzTraP2, band interpolation and Boltzmann transport (4 atoms, 3 bands, 586 irreducible k-points): 29 s on 4 vCPUs (Intel Xeon).", "BoltzTraP2, band interpolation and search for valleys (4 atoms, 3 bands, 586 irreducible k-points): 26 s on 4 vCPUs (Intel Xeon).", "Together these used 42 vCPU-minutes."]}}